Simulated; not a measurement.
{"material": "Ta(110) on TiSi(110) (FeB structure)", "family": "metal films on ceramics with which they would react", "design": {"metal": "Ta(110)", "substrate": "TiSi(110)"}, "interface": "Ta(110) on TiSi(110) (FeB structure)", "metal_structure": "bcc", "model": "A clean film on a clean face, at 0 K. It is strained to a common cell with at least six of its atoms to a layer, and never to a smaller one or a multiple of that, even where the two lattices match, so it usually meets the face at many different sites. The work of adhesion is the work to part them, or twice the metal's surface energy if that is less. The contact angle follows from it by the Young–Dupré equation.", "method": "r²SCAN+rVV10 with PAW at 450 eV, in the DFT code. The learned potential PET-MAD searched for the face's reconstruction and the film's placing, and DFT relaxed the lowest that it found, with the ceramic's lower half held and the film's outer layers rigid. There is no dipole correction. Each material's crystal and surface energy, and an insulator's band edges, were calculated once beforehand, and aren't among this design's timed runs.", "check_against_measurements": {"summary": "This method failed its check. On 45 pairs that would react, changes in the work of adhesion were 1.3 J/m² from those of liquid drops, mostly read at second hand, where 0.45 was allowed and predicting none gives 0.94. Under half of the large changes had the right sign. The drops' works were divided by 0.78, for temperature. A real drop lies on the products of its reaction, while this film lies on the unreacted crystal. The angle was not scored, and the height and any barrier are unchecked.", "properties": {}}, "known_limit": "The work to part is the strained film's, while the metal's surface energy is the unstrained one. The contact angle, the cap on the work of adhesion and any interface energy therefore mix the two, and may be biased where the strain changes the film's area by over 5%, as it does in this cell. The size of that bias wasn't calculated.", "work_of_adhesion_J_per_m2": 3.67, "work_to_part_J_per_m2": 3.67, "work_to_part_before_sides_relax_J_per_m2": 4.41, "work_to_part_by_PET_MAD_J_per_m2": 3.42, "given_back_as_sides_relax_J_per_m2": {"film": 0.32, "ceramic": 0.42}, "contact_angle_degrees": 73, "metal_surface_energy_J_per_m2": 2.86, "ceramic_surface_energy_mean_of_both_faces_J_per_m2": 2.13, "first_layer_above_highest_ceramic_atom_angstrom": 1.71, "first_layer_to_nearest_ceramic_atom": {"Ta–Ti": {"least_angstrom": 2.52, "mean_angstrom": 2.96, "film_atoms": 9, "film_atoms_near_the_least": 3, "near_means_within_angstrom": 0.35}, "Ta–Si": {"least_angstrom": 2.49, "mean_angstrom": 2.65, "film_atoms": 9, "film_atoms_near_the_least": 9, "near_means_within_angstrom": 0.35}}, "in_the_top_angstrom_of_a_cell_of_the_bare_face": "2 Ti and 2 Si", "area_angstrom2": 74.1, "film_principal_strains": [0.0636, 0.0078], "angle_as_laid_between_film_shortest_in_plane_bond_and_face_shortest_repeat_degrees": 16.6, "k_mesh": [3, 3, 1], "crystals": ["TiSi is indexed in Pnma, with a = 6.490 Å, b = 3.627 Å, c = 4.982 Å, as DFT relaxed it. It started from the Materials Project's entry mp-7092, which PET-MAD relaxed first."], "structure_relaxed_by_PET_MAD": {"cell_angstrom": [[-7.435, 4.982, 0.0], [-7.435, -4.982, 0.0], [0.0, 0.0, 28.23]], "elements": ["Ti", "Ti", "Si", "Si", "Si", "Si", "Ti", "Ti", "Ti", "Ti", "Si", "Si", "Si", "Si", "Ti", "Ti", "Ti", "Ti", "Si", "Si", "Si", "Si", "Ti", "Ti", "Ti", "Ti", "Si", "Si", "Si", "Si", "Ti", "Ti", "Ti", "Ti", "Si", "Si", "Si", "Si", "Ti", "Ti", "Ti", "Ti", "Si", "Si", "Si", "Si", "Ti", "Ti", "Ta", "Ta", "Ta", "Ta", "Ta", "Ta", "Ta", "Ta", "Ta", "Ta", "Ta", "Ta", "Ta", "Ta", "Ta", "Ta", "Ta", "Ta", "Ta", "Ta", "Ta", "Ta", "Ta", "Ta", "Ta", "Ta", "Ta", "Ta", "Ta", "Ta", "Ta", "Ta", "Ta", "Ta", "Ta", "Ta"], "positions_angstrom": [[-4.183, 0.537, 5.5], [-11.619, 0.537, 5.5], [-10.778, -1.948, 5.557], [-3.343, -1.948, 5.557], [-6.635, 0.743, 5.789], [-6.635, -4.239, 5.789], [-5.826, 3.125, 6.436], [-5.826, -1.857, 6.436], [-8.749, -3.104, 6.877], [-8.749, 1.878, 6.877], [-8.023, -0.672, 7.066], [-8.023, 4.31, 7.066], [-3.753, 1.825, 7.554], [-11.188, 1.825, 7.554], [-10.446, -0.61, 7.901], [-3.01, -0.61, 7.901], [-5.887, 0.645, 8.375], [-13.323, 0.645, 8.375], [-5.128, 3.234, 8.849], [-5.128, -1.748, 8.849], [-8.335, -4.26, 9.093], [-8.335, 0.722, 9.093], [-7.588, -1.851, 9.51], [-7.588, 3.131, 9.51], [-2.998, 1.837, 10.07], [-10.434, 1.881, 10.041], [-9.722, -0.646, 10.377], [-2.251, -0.705, 10.502], [-5.478, 1.752, 10.647], [-5.416, -3.242, 10.7], [-12.104, -0.656, 11.211], [-4.713, -0.634, 11.169], [-7.57, -4.347, 11.482], [-7.602, 0.669, 11.504], [-6.889, 3.178, 11.942], [-6.856, -1.85, 11.89], [-2.525, 0.657, 12.523], [-9.971, 0.725, 12.449], [-9.298, -1.869, 12.496], [-9.279, 3.192, 13.026], [-4.723, 1.829, 13.027], [-4.815, -3.088, 13.273], [-11.173, -0.881, 13.821], [-4.194, -0.619, 13.772], [-7.003, 2.091, 14.095], [-7.731, -3.256, 13.86], [-13.644, -0.391, 13.866], [-6.999, -0.548, 13.901], [-19.886, 2.635, 15.833], [-17.434, 0.863, 15.464], [-16.576, 3.555, 15.641], [-15.113, -0.863, 15.918], [-13.945, 2.014, 15.993], [-20.545, -0.126, 15.955], [-11.616, 0.386, 15.989], [-18.185, -1.944, 15.835], [-23.324, 1.287, 15.981], [-21.54, 1.962, 18.122], [-19.004, 0.367, 18.056], [-18.196, 3.099, 18.058], [-16.579, -1.348, 18.094], [-15.785, 1.425, 18.06], [-14.947, 4.168, 18.109], [-13.303, -0.243, 18.146], [-12.4, 2.558, 18.16], [-9.97, 0.862, 18.177], [-19.885, 2.538, 20.4], [-17.407, 0.877, 20.4], [-16.58, 3.645, 20.4], [-14.928, -0.783, 20.4], [-14.102, 1.984, 20.4], [-20.711, -0.23, 20.4], [-11.624, 0.324, 20.4], [-18.233, -1.89, 20.4], [-23.19, 1.431, 20.4], [-21.537, 1.984, 22.73], [-19.059, 0.324, 22.73], [-18.233, 3.092, 22.73], [-16.58, -1.337, 22.73], [-15.754, 1.431, 22.73], [-14.928, 4.199, 22.73], [-13.276, -0.23, 22.73], [-12.45, 2.538, 22.73], [-9.971, 0.877, 22.73]]}, "structure_relaxed_by_DFT": {"cell_angstrom": [[-7.435, 4.982, 0.0], [-7.435, -4.982, 0.0], [0.0, 0.0, 28.23]], "elements": ["Ti", "Ti", "Si", "Si", "Si", "Si", "Ti", "Ti", "Ti", "Ti", "Si", "Si", "Si", "Si", "Ti", "Ti", "Ti", "Ti", "Si", "Si", "Si", "Si", "Ti", "Ti", "Ti", "Ti", "Si", "Si", "Si", "Si", "Ti", "Ti", "Ti", "Ti", "Si", "Si", "Si", "Si", "Ti", "Ti", "Ti", "Ti", "Si", "Si", "Si", "Si", "Ti", "Ti", "Ta", "Ta", "Ta", "Ta", "Ta", "Ta", "Ta", "Ta", "Ta", "Ta", "Ta", "Ta", "Ta", "Ta", "Ta", "Ta", "Ta", "Ta", "Ta", "Ta", "Ta", "Ta", "Ta", "Ta", "Ta", "Ta", "Ta", "Ta", "Ta", "Ta", "Ta", "Ta", "Ta", "Ta", "Ta", "Ta"], "positions_angstrom": [[-4.183, 0.537, 5.5], [-11.619, 0.537, 5.5], [-10.778, -1.948, 5.557], [-3.343, -1.948, 5.557], [-6.635, 0.743, 5.789], [-6.635, -4.239, 5.789], [-5.826, 3.125, 6.436], [-5.826, -1.857, 6.436], [-8.749, -3.104, 6.877], [-8.749, 1.878, 6.877], [-8.023, -0.672, 7.066], [-8.023, 4.31, 7.066], [-3.753, 1.825, 7.554], [-11.188, 1.825, 7.554], [-10.446, -0.61, 7.901], [-3.01, -0.61, 7.901], [-5.887, 0.645, 8.375], [-13.323, 0.645, 8.375], [-5.128, 3.234, 8.849], [-5.128, -1.748, 8.849], [-8.335, -4.26, 9.093], [-8.335, 0.722, 9.093], [-7.588, -1.851, 9.51], [-7.588, 3.131, 9.51], [-3.001, 1.848, 10.044], [-10.445, 1.872, 10.021], [-9.715, -0.642, 10.38], [-2.258, -0.718, 10.483], [-5.475, 1.747, 10.647], [-5.44, -3.237, 10.697], [-12.118, -0.652, 11.197], [-4.733, -0.642, 11.144], [-7.587, -4.359, 11.492], [-7.606, 0.663, 11.512], [-6.877, 3.164, 11.947], [-6.878, -1.853, 11.896], [-2.547, 0.66, 12.475], [-9.974, 0.717, 12.458], [-9.331, -1.884, 12.488], [-9.274, 3.181, 12.962], [-4.726, 1.824, 13.048], [-4.83, -3.095, 13.24], [-11.195, -0.89, 13.796], [-4.194, -0.633, 13.715], [-6.988, 2.052, 14.106], [-7.816, -3.319, 13.887], [-13.636, -0.386, 13.87], [-7.108, -0.603, 13.936], [-19.875, 2.708, 15.815], [-17.492, 0.887, 15.488], [-16.662, 3.583, 15.641], [-15.159, -0.842, 15.856], [-13.959, 2.036, 15.978], [-20.489, -0.042, 15.886], [-11.611, 0.455, 15.929], [-18.213, -1.903, 15.807], [-23.373, 1.289, 15.965], [-21.552, 2.002, 18.064], [-19.002, 0.404, 18.015], [-18.204, 3.135, 18.04], [-16.58, -1.312, 18.043], [-15.814, 1.454, 18.02], [-14.954, 4.213, 18.015], [-13.339, -0.203, 18.06], [-12.414, 2.607, 18.101], [-9.999, 0.902, 18.138], [-19.893, 2.571, 20.288], [-17.415, 0.91, 20.288], [-16.589, 3.678, 20.288], [-14.936, -0.75, 20.288], [-14.11, 2.017, 20.288], [-20.72, -0.197, 20.288], [-11.632, 0.357, 20.288], [-18.241, -1.858, 20.288], [-23.198, 1.464, 20.288], [-21.546, 2.017, 22.618], [-19.067, 0.357, 22.618], [-18.241, 3.124, 22.618], [-16.589, -1.304, 22.618], [-15.763, 1.464, 22.618], [-14.936, 4.231, 22.618], [-13.284, -0.197, 22.618], [-12.458, 2.571, 22.618], [-9.98, 0.91, 22.618]]}, "notes_on_the_results": {"warnings": ["By PET-MAD's energies of known phases, these two would react, by 0.16 eV an atom. This is their contact before any new phase has grown."]}, "run_times": ["search of a film's placings with PET-MAD (84 atoms): 92 s on 16 vCPUs (Intel Xeon).", "r²SCAN+rVV10 relaxation of a slab, 5 runs (36 to 84 atoms): 50 to 302 s each on 16 vCPUs (AMD EPYC, Intel Xeon)."]}